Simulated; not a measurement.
{"property": "core-level binding energies and their shifts (XPS)", "surface": "fluorinated wurtzite ZnO(10-10), with 11.9 F per nm²", "species": "HCl (hydrogen chloride), after a reaction on the surface. It is split into Cl (bonded to the surface's Zn) and H (bonded to the surface's O). Within the adsorbate 1 Cl–H bond opened. Within the slab 3 Zn–F and 1 Zn–O bonds opened and 4 Zn–F and 1 Zn–O bonds formed.", "structure_from": "r²SCAN+rVV10 in our DFT code relaxed it, after a search with a learned potential. That search was for the whole adsorbate and met this product on the way, so other products may lie lower, and the barrier to it wasn't calculated. In that functional it lies at -1.73 eV from the clean slab and the free adsorbate.", "series": ["Core levels of the products of the adsorption of the hydrides of Si, P, S and Cl on fluorinated wurtzite ZnO(10-10), with 11.9 F per nm², changing the element", "Core levels of the products of the adsorption of the hydrogen halides on fluorinated wurtzite ZnO(10-10), with 11.9 F per nm², changing the halogen", "Core levels of the products of the adsorption of chlorinating gases on fluorinated wurtzite ZnO(10-10), with 11.9 F per nm², changing the gas", "Core levels of the products of the adsorption of HCl on fluorinated crystalline oxides, changing the oxide", "Core levels of the products of the adsorption of HCl on wurtzite ZnO(10-10), changing how the surface is ended"], "slab": "The slab was cut from the bulk crystal, with 4 bilayers, of which the lowest 2 are held. Some of the top layer's O were each exchanged for two F, at places that were sought with the learned potential PET-MAD and ranked in r²SCAN+rVV10. That layer is an oxyfluoride, with about a quarter of the F below the surface. Its back has the same ending, which is held too. Here its cell has 32 F, 64 Zn, 48 O, Cl and H in all, on 1.34 nm², which makes 0.75 of the added species per nm². The clean face is metastable, as a rearranged form of a slab of 144 atoms lies about 1.6 eV lower in r²SCAN+rVV10.", "definition": "A binding energy is the energy that takes one electron out of that atom's core shell, with the other electrons relaxed and the nuclei held, as in the main line of an X-ray photoelectron spectrum (XPS). It counts from the clean face's vacuum level, with the substrate's own lines held where they are on the clean face, as spectra are aligned in practice. A measured spectrum counts from the sample's Fermi level, and so lies several eV lower, so it's the distances between the lines here, the substrate's included, that compare with one. A shift is this line less the other, so that a positive one is a higher binding energy. Its initial-state part is the change in the depth of the shell's Kohn–Sham level without a hole, and its final-state part is the rest, which is negative where the hole is better screened. Satellites, multiplets and vibrations are left out.", "method": "Plane-wave PAW DFT in VASP 6.6.1, in r²SCAN, HSE06 and PBEsol, all on that one structure, with a cutoff of 450 eV, real-space projectors, Gaussian smearing of 0.05 eV, the Γ point, and the Coulomb kernel cut off across the vacuum. The PAW files are F, Zn, O, Cl_GW and H. Each energy is the difference of two self-consistent total energies, with and without the hole (ΔSCF). The hole is spherical and has no spin, and the rest of the core is frozen. The runs have no spin. The electron leaves the slab. Our own classical correction turns the thin slab, with a hole in every cell, into a thick solid with one hole. It treats the hole as a charge in a layered dielectric (after Komsa and Pasquarello, Phys. Rev. Lett. 110, 095505, 2013), whose permittivity is the slab's own answer to a field in r²SCAN. With a hole the bands' fillings are held, with few or no empty bands, so VASP's warnings of too few bands and of their order are expected. The energy is minimised until a step gains under 3 meV, or for at most 16 steps (twice, if those still gain over 30), in PBEsol from the ground state's orbitals, and then in each other functional from the last one's. That aims at the state which grows out of the ground state, though where the hole pulls an empty level down, electrons can drift into it. Charges are Bader's, from critic2, and count the hole's own. They're only a rough guide to a shift, since a hole makes its atom's basin swell, and the border between two atoms of one element moves easily. So a species' gain of Bader electrons overstates what the hole draws from the slab, most of all where its atom is bonded to the surface. A bond here is a distance within about 0.4 Å of the sum of two covalent radii.", "scale": "The calculation gives only differences, so each functional is made to match one measured line of each element, which no shift depends on: Cl 2p3/2 at 207.39 eV in HCl gas (as given by Beach, 1985); Zn 2p3/2 at 1021.8 eV from the Fermi level in zinc (as given by the X-Ray Data Booklet), with HSE06 made to match r²SCAN on ZnMe2 gas instead; O 1s at 539.9 eV in H2O gas (as given by Ozaki et al., 2016); F 1s at 694.31 eV in HF gas (as given by Beach, 1985). ", "known_errors": "Our lab check was on OH, water and small molecules on oxides, half of them on TiO₂. r²SCAN missed 14 measured shifts between two lines of one element in one sample by 0.30 eV on average, or 11% of their mean size (HSE06 by 0.31 eV and PBEsol by 0.29 eV), and by 1.1 at most, and had the right sign in 14 of the 14 of 0.2 eV or more. It missed 4 distances between lines of unlike elements by 0.34 eV on average, or 0.16% (HSE06 by 0.26 eV and PBEsol by 0.53 eV), and by 0.5 at most. That met our own marks. It had no case like this one, with such a species on this sort of substrate, so these values' errors may be larger. The scale of Zn is set in a metallic crystal, and carries over to other materials less well. On such scales r²SCAN's binding energies of gases were off from measurements by -0.1 to +0.1 eV for Sn, -1.2 to -0.3 eV for Ti, -1.1 to -0.3 eV for Cr, +0.3 to +0.4 eV for Fe and +0.2 to +0.9 eV for Co (at most 0.3%), and no other element was tested. A distance between such a line and another element's has that error too, and shifts between like compounds should be surer. On the molecules by which we chose the PAW files, r²SCAN's shifts differed on average from those of all-electron PySCF, whose whole core relaxes, by 0.09 eV for Cl (3%; 7 molecules; 0.03 eV in the final-state part alone), 0.14 eV for Zn (6%; 3 molecules; 0.29 eV in the final-state part alone), 0.03 eV for O (2%; 8 molecules; 0.05 eV in the final-state part alone) and 0.03 eV for F (3%; 8 molecules; 0.01 eV in the final-state part alone). In tests on a few insulators and semiconductors, a line moved by 0.03 eV on average and 0.16 at most with the holes twice as far apart, at the same coverage (21 holes, in PBEsol); by 0.03 eV on average and 0.10 at most with a thicker slab (9 holes, in PBEsol); by 0.01 eV on average and 0.08 at most with a finer k-mesh (15 holes, in PBEsol); by 0.03 eV on average and 0.13 at most with a cutoff of 600 eV and exact projectors (9 holes, in r²SCAN). Between our thin slabs of one compound, the distance of the substrate's own lines from each other varies by up to about 0.4 eV (0.7 in SrTiO₃). No shift of a surface species from a free molecule was checked against measurements, and such a one also has the error of the face's vacuum level. The lines are for this coverage, and include the field of the species in the other cells. In three PBEsol tests outside metals, a quarter of the coverage moved a line by 0.14 to 0.37 eV, or 14 to 27% of the species' change to the vacuum level. A line also depends on its structure: bonds 0.02 Å shorter moved one molecule's Hf 4f by 0.22 eV.", "not_calculated": "The lines of 5 further sorts of atom in or beside the species.", "substrate": {"about": "Its own lines are of a hole on one atom near the clean slab's middle, which is only 6 Å under its outermost atoms, moved by their initial-state shifts to the mean of that element's atoms there.", "binding_energy_eV": {"Zn 2p3/2": {"r²SCAN": 1027.9, "HSE06": 1028.14, "PBEsol": 1027.7}, "O 1s": {"r²SCAN": 537.17, "HSE06": 537.24, "PBEsol": 537.19}}, "standard_deviation_of_those_atoms'_levels_in_r²SCAN_eV": {"Zn": 0.08, "O": 0.09}, "electronic_permittivity_in_the_slab's_middle_in_r²SCAN": 4.2, "change_of_the_vacuum_level_from_the_clean_face's_in_r²SCAN_eV": -0.34}, "lines": [{"line": "Cl 2p3/2", "atom": "Cl1", "which_is": "Cl, bonded to 2 Zn of the surface", "atoms_like_it_with_itself": 1, "bond_lengths_ang": {"surface Zn": [2.28, 2.33]}, "height_over_the_clean_face's_outermost_heavy_atom_ang": 0.4, "binding_energy_eV": {"r²SCAN": 205.72, "HSE06": 205.84, "PBEsol": 205.64}, "shifts": [{"from": "free HCl's Cl bonded to H", "eV": {"r²SCAN": -1.67, "HSE06": -1.55, "PBEsol": -1.75}, "initial-state_part_in_r²SCAN_eV": 0.88, "final-state_part_in_r²SCAN_eV": -2.55}], "in_r²SCAN": {"bader_charge_without_and_with_the_hole_e": [-0.58, 0.09], "species'_gain_of_bader_electrons_with_the_hole": 0.33, "correction_for_the_hole's_images_already_included_eV": 2.73}}, {"line": "Zn 2p3/2", "atom": "Zn2", "which_is": "surface Zn bonded to 2 F and O, and to Cl of the species", "atoms_like_it_with_itself": 1, "bond_lengths_ang": {"F": [1.89, 1.96], "O": [2.0], "species Cl": [2.28]}, "height_over_the_clean_face's_outermost_heavy_atom_ang": -1.3, "binding_energy_eV": {"r²SCAN": 1028.86, "HSE06": 1029.11, "PBEsol": 1028.59}, "shifts": [{"from": "the substrate's own line", "eV": {"r²SCAN": 0.96, "HSE06": 0.97, "PBEsol": 0.89}, "initial-state_part_in_r²SCAN_eV": 0.36, "final-state_part_in_r²SCAN_eV": 0.6}], "in_r²SCAN": {"bader_charge_without_and_with_the_hole_e": [1.35, 1.93], "correction_for_the_hole's_images_already_included_eV": 2.56}}, {"line": "O 1s", "atom": "O3", "which_is": "surface O bonded to H and 2 Zn", "atoms_like_it_with_itself": 1, "bond_lengths_ang": {"H": [0.97], "Zn": [1.9, 1.97]}, "height_over_the_clean_face's_outermost_heavy_atom_ang": -1.8, "binding_energy_eV": {"r²SCAN": 539.13, "HSE06": 539.24, "PBEsol": 538.95}, "shifts": [{"from": "the substrate's own line", "eV": {"r²SCAN": 1.96, "HSE06": 1.99, "PBEsol": 1.76}, "initial-state_part_in_r²SCAN_eV": 0.77, "final-state_part_in_r²SCAN_eV": 1.19}], "in_r²SCAN": {"bader_charge_without_and_with_the_hole_e": [-1.29, -0.84], "correction_for_the_hole's_images_already_included_eV": 2.48}}, {"line": "F 1s", "atom": "F4", "which_is": "surface F bonded to 3 Zn", "atoms_like_it_with_itself": 2, "bond_lengths_ang": {"Zn": [2.01, 2.01, 2.18]}, "height_over_the_clean_face's_outermost_heavy_atom_ang": -3.0, "binding_energy_eV": {"r²SCAN": 691.22, "HSE06": 691.23, "PBEsol": 691.02}, "in_r²SCAN": {"bader_charge_without_and_with_the_hole_e": [-0.79, -0.07], "range_of_the_like_atoms'_initial-state_shifts_from_this_one_eV": [0.0, 0.17], "correction_for_the_hole's_images_already_included_eV": 2.4}}, {"line": "O 1s", "atom": "O5", "which_is": "surface O bonded to 4 Zn", "atoms_like_it_with_itself": 1, "bond_lengths_ang": {"Zn": [1.88, 1.96, 1.97, 2.14]}, "height_over_the_clean_face's_outermost_heavy_atom_ang": -1.6, "binding_energy_eV": {"r²SCAN": 537.38, "HSE06": 537.47, "PBEsol": 537.4}, "shifts": [{"from": "the substrate's own line", "eV": {"r²SCAN": 0.21, "HSE06": 0.23, "PBEsol": 0.2}, "initial-state_part_in_r²SCAN_eV": -0.03, "final-state_part_in_r²SCAN_eV": 0.24}], "in_r²SCAN": {"bader_charge_without_and_with_the_hole_e": [-1.24, -0.78], "correction_for_the_hole's_images_already_included_eV": 2.48}}], "agreement_of_the_functionals": {"shifts_whose_sign_they_agree_on": 4, "shifts_whose_sign_they_disagree_on": 0, "their_mean_span": "0.13 eV, or 11% of the shifts' mean size"}, "clean_face's_top_atoms'_binding_energies_in_r²SCAN_eV": ["F bonded to 2 Zn, 0.0 Å deep: 690.70", "Zn bonded to 2 O and 2 F, 1.2 Å deep: 1028.17", "O bonded to 3 Zn, 1.8 Å deep: 536.53", "F bonded to 3 Zn, 1.9 Å deep: 691.98", "Zn bonded to 3 F and O, 1.4 Å deep: 1028.73", "Zn bonded to 3 O and F, 2.6 Å deep: 1027.94", "O bonded to 4 Zn, 2.6 Å deep: 536.99", "F bonded to 2 Zn, 0.6 Å deep: 691.15"], "structure": {"about": "In Å, with z along the outward normal. The atoms with lines are numbered, and the rest of the species and the slab's nearest atoms follow.", "cell_ang": [[12.903, 0.0, 0.0], [0.0, 10.392, 0.0], [0.0, 0.0, 24.0]], "atoms": ["Cl1 0.00 0.00 0.00", "Zn2 1.51 -0.13 -1.70", "O3 -1.48 2.01 -2.19", "F4 3.98 -0.90 -3.46", "O5 -1.49 -2.83 -2.05", "H -1.53 2.13 -1.23", "Zn -2.95 -2.71 -3.23", "F 3.26 -0.45 -1.04", "Zn -3.03 2.50 -3.17", "Zn 0.11 -2.62 -3.15", "F 2.10 0.90 -3.26", "Zn 0.05 2.91 -3.04", "Zn -1.19 -4.72 -1.57", "O 0.07 -0.70 -2.97", "Zn 3.40 0.20 -5.04", "Zn 3.61 -2.85 -3.14", "Zn -1.46 -0.73 -1.66", "Zn 5.02 0.08 -1.81", "O 5.05 -0.49 -5.94", "O 3.38 -3.17 -5.05", "O 6.78 -0.54 -3.05", "O 5.10 -3.25 -2.15", "F -3.01 -0.68 -3.38", "Zn 6.50 -2.43 -3.07", "Zn 5.03 -2.46 -5.90", "O 0.13 2.13 -4.83", "F -2.93 -5.36 -1.00", "F 1.67 2.97 -1.89", "F -3.20 -0.27 -0.90"]}, "run_times": ["the ground state of a slab in VASP, in PBEsol and then r²SCAN and then HSE06, with its answer to a field (146 atoms): 3,864 s on 16 vCPUs (AMD EPYC).", "a core hole of a slab in VASP, in PBEsol and then r²SCAN and then HSE06, 5 runs (146 atoms): 3,125 to 4,375 s each on 16 vCPUs (AMD EPYC, Intel Xeon)."]}